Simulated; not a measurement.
{"formula": "Na2PtBr6", "space_group": "R-3", "property": "effective masses", "method": {"name": "r²SCAN+rVV10 without spin–orbit coupling or phonons, as the bare bands' conductivity masses, averaged over each edge's carriers at 300 K", "program": "The DFT code and BoltzTraP2 26.3.1", "known_error": "We have no test on bands as narrow as its holes', whose masses depend strongly on the functional, and whose real carriers often hop as small polarons, while in our tests the electrons' masses of 12 semiconductors were 8% off HSE06's."}, "notes": ["A carrier's mass is the harmonic mean over directions.", "The distance to the next band is the least at one k-point, among the states within 0.1 eV of the edge.", "Spin–orbit coupling on its heavy atoms can change the masses markedly.", "Coordinates of k are in the reciprocal axes of the conventional cell.", "The remaining notes are on the crystal's structure and ground state.", "In our tests on compounds of Rh, Ir, Pd, Pt or Au with oxygen or a halogen, the gap in r²SCAN+rVV10 was typically 30 to 50% narrower than HSE06's, which may itself be too wide."], "caution": "Some of these results are doubtful; see the notes after them.", "structure": {"cell": {"a": 7.016, "c": 17.403}, "sites": [["Na", "6c", 0, 0, 0.3078], ["Pt", "3a", 0, 0, 0], ["Br", "18f", 0.0451, 0.3084, 0.0834]], "relaxed_in": "r²SCAN+rVV10", "starting_structure": "a calculated one, made by putting other elements into a structure from the Materials Project or the Crystallography Open Database and relaxing it with the learned potential PET-OMat"}, "values": {"electron_mass_mₑ": 1.8, "electron_masses_by_direction_mₑ": {"in the ab plane": 2.4, "along c": 1.2}, "electron_density_of_states_mass_mₑ": 3.9, "effective_density_of_conduction_states_at_300_K_per_cm3": 1.9e+20, "conduction_bottom_at": "zone-boundary point k = (0, 0.5, 1)", "distance_to_the_next_conduction_band_eV": 0.28, "hole_mass_mₑ": 5.3, "hole_masses_by_direction_mₑ": {"in the ab plane": 5.1, "along c": 5.9}, "hole_density_of_states_mass_mₑ": 9.5, "effective_density_of_valence_states_at_300_K_per_cm3": 7.3e+20, "valence_top_at": "zone-boundary point k = (0, 0.5, 1)", "distance_to_the_next_valence_band_eV": 0.02}, "ground_state": {"method": "r²SCAN+rVV10", "program": "dft", "energy_above_hull_meV_per_atom": 6, "magnetic_order": "none"}, "notes_on_the_results": {"notes": ["HSE06 puts the valence top at Γ, so the holes' masses may differ from these.", "The remaining notes are on the crystal's structure and ground state.", "The crystal lies 6 meV per atom above another structure of this formula, one built by analogy with a form of Na₂PtCl₆, in space group P2_1/c."]}, "run_times": {"this_property": ["r²SCAN+rVV10 single point with band energies (9 atoms, 50 k-points, bands at 40 k-points): 12 s on 4 vCPUs (Intel Xeon).", "r²SCAN+rVV10 single point with band energies, 4 runs (9 atoms, 50 k-points): from 8 s (bands at 265 k-points) to 18 s (bands at 320 k-points) on 16 vCPUs, summing to 48 s.", "BoltzTraP2, band interpolation and Boltzmann transport (9 atoms, 7 bands, 556 irreducible k-points): 8 s on 4 vCPUs (AMD EPYC).", "Together these used 14 vCPU-minutes."]}}